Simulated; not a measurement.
{"property": "capture of carriers at a defect's level", "host": "wurtzite AlN", "formula": "AlN", "space_group": "P6_3mc", "defect": "Li on a site of Al next to Ti on a site of Al", "symbol": "Li_Al–Ti_Al", "level": "(+1/0)", "series": ["Capture at the levels of Li_Al–Ti_Al in wurtzite AlN", "Capture at the (+1/0) level of Li_Al in wurtzite AlN, alone and with a neighbouring defect", "Capture at the (+1/0) level of Ti_Al in wurtzite AlN, alone and with a neighbouring defect"], "method": "Every value is calculated by DFT, and not measured, in our plane-wave PAW DFT code. Each is under its method's name: the screened hybrid HSE06; DD-r²SCAN, which is r²SCAN with a share of 1/ε∞ = 0.236 of unscreened exact exchange; the middle-range hybrid HISS; or plain r²SCAN, whose gap is too narrow. The cell has 160 sites, on r²SCAN's lattice, with one mean-value k-point and smooth cutoffs centred on 480 eV (HSE06 and HISS) and 510 eV (DD-r²SCAN and r²SCAN). Each charge's start came from a search of many sites, shapes and spins in r²SCAN and HSE06, on an earlier build. HSE06 relaxed those starts. To find two states that a downhill path joins, one charge's structure is then given the other charge and relaxed. Each method relaxed both states at those spins, and followed each along the line through the minima, with closed shells kept unpolarised. Lower electronic states were searched for at both minima's structures, and not at the other points. The points take a looser SCF tolerance than the default, which moved a test's energy by under 0.2 meV. Where the carrier leaves its orbital on the defect, the difference of the two curves is extended as a straight line. Levels have Kumagai and Oba's correction (Phys. Rev. B 89, 195205), and count from that method's own band edges. The ions beyond the cell are added, as a second vibration that a point charge displaces, to the relaxation energies, Huang–Rhys factors, light, barriers and cross-sections. Cross-sections follow Alkauskas, Yan and Van de Walle (Phys. Rev. B 90, 075202), on each method's anharmonic curves. All take HSE06's electron–phonon coupling with the bands within 26 meV of the edge, uncorrected for the cell's charge, and a point charge's Sommerfeld factor at HSE06's harmonic mean mass. That analysis is by our own code. There is no spin–orbit coupling, dispersion term, vibrational entropy or narrowing of the gap by vibrations.", "lab_check": {"result": "This kind missed most of the marks that were set before it was compared with measurements. Only its levels passed. The figures are HSE06's, mostly for Si, Ge and GaN, and no gate oxide or silicon nitride was checked.", "levels": "Passed in HSE06 and DD-r²SCAN, and missed in the other two. 55 of 57 were found, and missed by 0.13 eV on average (10% of the gap), and by up to 0.67. DD-r²SCAN's missed by 0.13, HISS's by 0.18 and r²SCAN's by 0.28. Differences within a host missed by 0.14 eV, which is 90% of their mean size, though those over 0.2 eV had the right sign in 93% of pairs. The only three in oxides (Ga₂O₃ and ZnO) were all about 0.4 eV too shallow (34 to 71% of their depth). HSE06's gaps of GaN and AlN are 8% too narrow, and the other hybrids' 5 to 16% too wide. Oxides' gaps may be further off.", "relaxation_energies": "Missed. 20 were too large by 0.17 eV on average (53% of the measured mean), as an offset and not a factor, and the other hybrids' were larger still. In GaN about 0.07 eV of that comes from how the measured ones are defined. Changes within a host were good to 28%, and those over 0.1 eV had the right sign in 96% of pairs. Ten phonon energies were 37% too low, largely as they leave out the ions beyond the cell.", "light": "Missed. All 16 energies were too low, by 0.45 eV on average (17%; DD-r²SCAN's missed by 12% and HISS's by 11%) and by up to 1.3 in ZnO, though changes over 0.2 eV within a host all had the right sign. Ten widths in GaN were within 11% on average, but their order was unreliable.", "cross_sections": "Missed badly. 30 of 44 got a value. The 16 that release under three times their relaxation energy were off by a median factor of 10, and by up to 10⁵. The other 14 were off by a median factor of about 6,000, and by up to 10¹⁰ or more, nearly all too low, as were all 7 at attractive centres.", "barriers": "Missed. The cross-sections' own had a value for only 11, which missed by 0.02 eV on average, or as much as their size. Of the 16 classical barriers on the curves, 8 were under 0.1 eV, and the rest were 0.12 to 2.3 eV. So a high barrier or a small cross-section here doesn't show that the real capture is slow."}, "known_error": "A random sample, of 69 levels of 25 defects, was repeated in HSE06 in a cell about twice as large, at one k-point. In gaps over 2 eV the levels moved by 0.3% of the gap on average, the relaxation energies by 1.5% of their mean and the barriers by 5% of theirs. In narrower gaps those were 1.3%, 7% and 27%, the last mostly in a few cases. Cross-sections typically moved under twofold, but at worst by over 10⁵ (in Ge). By the later, fuller set of those repeats, about one in nine distances between the minima, and one in seven Huang–Rhys factors, moved by 10% or more. Searching 26 crossings in all coordinates changed their barriers by about 20% of their mean, and lowered 5 by over 0.1 eV. In a small cell, VASP's HSE06 repeated 172 sums of the two relaxation energies to 0.3% of their mean in the wider gaps, and to 0.5% in the narrower. In one more it ended in another electronic state, and was 55% higher. A barrier that rests on an extended curve is rough. Searching 61 defects again, with three times the random moves, found a lower state at 7 of their 183 stable charges (4%).", "definitions": "Q is the mass-weighted distance along the straight line from the higher charge's minimum (x = 0) to the lower's (x = 1). A charge's relaxation energy is its energy at the other's structure above its own minimum. Its phonon energy is from the cell's curvature along Q about that minimum, and its Huang–Rhys factor counts the phonons in its relaxation. A barrier on the curves is the least classical energy at which the two states meet, with the carrier at its band's edge. Tunnelling or a crossing off the line can make a real activation energy far lower, and a repulsive centre's field adds to it. Marcus's is (released − λ)²/4λ, for the mean relaxation energy λ, where the two are within twofold. A capture is inverted if it releases more than the final charge's relaxation energy. Light's energies are vertical ones, between the level and that band's edge. They're given where they lie in the gap and both charges keep the carrier on the defect, and don't show that it glows. A width is at half height, for a Gaussian. It takes one vibration along the line for all those in the cell, and so is narrower than they would give wherever soft and stiff ones both take part. A cross-section is for direct capture by many phonons alone, into one final structure, and is the coefficient over √(3kT/m), with the density-of-states mass. It leaves out capture through excited or hydrogen-like states, other vibrations, Auger capture and light, so a real one can be far larger. The carrier is taken to be in its band, though many oxides trap holes by themselves. A host's atom between the sites, with an empty site beside it, has sometimes just swung aside by about 1 Å, with its bonds whole. A small v is a vacancy.", "notes_with_values_in_HSE06_unless_they_name_another_method": ["Some of these results are doubtful; see the notes after them."], "band_gap_eV": {"HSE06": 5.59, "DD-r²SCAN": 6.65, "HISS": 6.62, "r²SCAN": 4.91}, "level_above_valence_band_eV": {"HSE06": 0.65, "DD-r²SCAN": 1.19, "HISS": 1.12, "r²SCAN": 0.19}, "distance_between_the_minima_u½Å": {"HSE06": 1.26, "DD-r²SCAN": 1.29, "HISS": 1.32, "r²SCAN": 1.03}, "longest_move_of_an_atom_Å": {"HSE06": 0.14, "DD-r²SCAN": 0.14, "HISS": 0.14, "r²SCAN": 0.11}, "part_of_each_relaxation_energy_from_ions_beyond_the_cell_eV": 0.2, "states": [{"charge": 1, "net_spin_μB": 2, "structure_in_HSE06": "One Ti lies on a 4-fold site of Al, with 4 N at 1.84 to 1.94 Å. One Li lies on a 4-fold site of Al, with 4 N at 1.91 to 2.30 Å. Those two atoms are 3.04 Å apart.", "relaxation_energy_eV": {"HSE06": 0.69, "DD-r²SCAN": 0.84, "HISS": 0.94, "r²SCAN": 0.47}, "phonon_energy_meV": {"HSE06": 54, "DD-r²SCAN": 58, "HISS": 59, "r²SCAN": 50}, "Huang_Rhys_factor": {"HSE06": 11.0, "DD-r²SCAN": 13.0, "HISS": 14.0, "r²SCAN": 7.3}}, {"charge": 0, "net_spin_μB": 1, "structure_in_HSE06": "One Ti lies on a 4-fold site of Al, with 4 N at 1.82 to 1.95 Å. One Li lies on a 4-fold site of Al, with 4 N at 1.93 to 2.37 Å. Those two atoms are 3.13 Å apart.", "relaxation_energy_eV": {"HSE06": 0.73, "DD-r²SCAN": 0.88, "HISS": 0.98, "r²SCAN": 0.5}, "phonon_energy_meV": {"HSE06": 60, "DD-r²SCAN": 63, "HISS": 64, "r²SCAN": 56}, "Huang_Rhys_factor": {"HSE06": 11.0, "DD-r²SCAN": 13.0, "HISS": 14.0, "r²SCAN": 7.2}}], "electron_capture": {"reaction": "Li_Al–Ti_Al(+1) + e⁻ → Li_Al–Ti_Al(0)", "centre": "attractive", "energy_released_eV": {"HSE06": 4.95, "DD-r²SCAN": 5.46, "HISS": 5.49, "r²SCAN": 4.71}, "barrier_rests_on_an_extended_curve_in": "DD-r²SCAN, HISS and r²SCAN", "barrier_on_the_curves_eV": {"HSE06": "not found, as the level stops moving", "DD-r²SCAN": "over 2.5", "HISS": "over 2.5", "r²SCAN": "over 2.5"}, "Marcus's_barrier_eV": {"HSE06": "over 2.5", "DD-r²SCAN": "over 2.5", "HISS": "over 2.5", "r²SCAN": "over 2.5"}, "emitted_light_eV": {"HSE06": 4.22, "DD-r²SCAN": 4.57, "HISS": 4.51, "r²SCAN": 4.21}, "its_width_at_0_K_eV": {"HSE06": 0.45, "DD-r²SCAN": 0.52, "HISS": 0.6, "r²SCAN": 0.43}, "absorbed_light_that_frees_the_carrier_eV": {"DD-r²SCAN": 6.3, "HISS": 6.44}, "doubts_on_the_cross_section": "An attractive centre often captures much faster through its hydrogen-like states.", "direct_multiphonon_cross_section_at_300_K_cm²": {"DD-r²SCAN": "under 1e-24", "HISS": "under 1e-24", "r²SCAN": "under 1e-24"}, "in_HSE06": {"coupling_eV_per_u½Å": 0.0089, "coupling_taken_at": "Li_Al–Ti_Al(+1)", "Sommerfeld_factor_at_300_K": 11.0}}, "hole_capture": {"reaction": "Li_Al–Ti_Al(0) + h⁺ → Li_Al–Ti_Al(+1)", "centre": "neutral", "energy_released_eV": {"HSE06": 0.65, "DD-r²SCAN": 1.19, "HISS": 1.12, "r²SCAN": 0.19}, "barrier_rests_on_an_extended_curve_in": "HSE06, DD-r²SCAN and HISS", "barrier_on_the_curves_eV": {"HSE06": 0.0, "DD-r²SCAN": 0.05, "HISS": 0.01, "r²SCAN": 0.05}, "Marcus's_barrier_eV": {"HSE06": 0.0, "DD-r²SCAN": 0.03, "HISS": 0.01, "r²SCAN": 0.04}, "emitted_light_eV": {"DD-r²SCAN": 0.35, "HISS": 0.18}, "absorbed_light_that_frees_the_carrier_eV": {"HSE06": 1.37, "DD-r²SCAN": 2.08, "HISS": 2.1, "r²SCAN": 0.7}, "direct_multiphonon_cross_section_at_300_K_cm²": {"HSE06": 4.4e-15, "DD-r²SCAN": 2.1e-15, "HISS": 3.8e-15, "r²SCAN": 9.3e-16}, "its_range_among_the_hybrids_in_decades": 0.3, "in_HSE06": {"coupling_eV_per_u½Å": 0.031, "coupling_taken_at": "Li_Al–Ti_Al(+1)", "Sommerfeld_factor_at_300_K": 1.0, "coefficient_at_300_K_cm³_per_s": 4.1e-08, "cross_section_cm²": {"150 K": 6.6e-15, "450 K": 3.3e-15}, "its_activation_energy_near_300_K_eV": -0.02}}, "agreement_between_methods": {"the_level_lies": {"in the gap's lower half": "HSE06, DD-r²SCAN, HISS and r²SCAN"}, "the_lower_barrier_on_the_curves_is": {"the hole's": "DD-r²SCAN, HISS and r²SCAN"}, "the_electron's_capture_is": {"inverted": "HSE06, DD-r²SCAN, HISS and r²SCAN"}, "the_hole's_capture_is": {"not inverted": "HSE06 and r²SCAN", "inverted": "DD-r²SCAN and HISS"}, "range_of_λ_among_the_hybrids_as_percent_of_its_mean": 30}, "atoms_in_HSE06": {"orbital_that_takes_the_carrier": "By Löwdin's projections at x = 0.5 and one k-point, which can make like atoms differ, it has 57% on N6 (mostly p), 9% on N2 (mostly p) and 6% on N8 (mostly p), and 3% on the half of the atoms that is furthest from the defect.", "bonds_and_near_distances_that_change_most_Å_from_+1_to_0": ["N6–Li1 2.154 → 1.927", "Al2–N6 1.893 → 1.820", "N7–Li1 2.296 → 2.369", "N1–Li1 1.929 → 1.999", "Al1–N6 1.918 → 1.848", "Al3–N6 1.894 → 1.825"], "columns": "atom | place at x = 0, in Å from the defect's middle | move to x = 1, in Å | moments at x = 0 and 1, in μB | Bader charges likewise", "nearest_atoms": ["Ti1 | -0.74 -1.32 0.06 | 0.00 0.00 0.00 | 0.00 0.00 | 2.11 2.10", "Li1 | 0.74 1.32 -0.06 | 0.06 0.07 -0.06 | 0.05 0.02 | 0.88 0.87", "N1 | 0.83 -0.55 -0.51 | -0.02 -0.02 -0.01 | 0.02 0.01 | -2.07 -2.05", "N2 | -0.83 2.32 -0.48 | -0.03 -0.01 -0.01 | 0.08 0.03 | -2.39 -2.42", "N3 | -0.76 -3.17 -0.49 | 0.00 0.00 -0.01 | 0.00 0.00 | -2.23 -2.24", "N4 | -2.34 -0.41 -0.49 | -0.01 0.00 -0.01 | 0.00 0.00 | -2.23 -2.24", "N5 | -0.75 -1.33 2.00 | 0.00 0.00 0.01 | 0.00 0.00 | -2.24 -2.25", "N6 | 2.56 2.38 -0.56 | -0.10 -0.07 0.07 | 0.68 0.04 | -1.81 -2.42", "N7 | 0.80 1.37 2.23 | 0.00 0.00 0.02 | 0.65 0.65 | -1.84 -1.83", "Al1 | 2.36 2.27 -2.46 | 0.00 0.00 0.13 | 0.03 0.00 | 2.48 2.48", "Al2 | 3.96 1.31 0.14 | -0.06 0.06 -0.03 | 0.03 0.00 | 2.48 2.48", "Al3 | 2.35 4.13 0.13 | 0.01 -0.09 -0.03 | 0.03 0.00 | 2.48 2.48", "N8 | 5.46 2.26 -0.48 | 0.02 0.00 0.01 | 0.05 0.00 | -2.45 -2.48"]}, "curves_in_HSE06": {"columns": "x | Q in u½Å | the cell's energy in eV above its own minimum, of Li_Al–Ti_Al(+1) | of Li_Al–Ti_Al(0). Brackets mark a point that the curve leaves out, as one charge's electrons are changing their state there or before it, and a dash one that wasn't obtained.", "points": ["-2.19 | -2.76 | 2.582 | –", "-1.59 | -2.00 | 1.390 | –", "-1.03 | -1.30 | 0.595 | (1.397)", "-0.50 | -0.63 | 0.142 | 0.873", "0.00 | 0.00 | 0.000 | 0.529", "0.25 | 0.31 | 0.035 | 0.335", "0.50 | 0.63 | 0.138 | 0.159", "0.75 | 0.94 | 0.298 | 0.041", "1.00 | 1.26 | (0.487) | 0.000", "1.46 | 1.84 | (0.827) | 0.155", "1.90 | 2.39 | – | 0.617", "2.33 | 2.94 | – | 1.419", "2.77 | 3.49 | – | 2.624"]}, "host_crystal": {"primitive_cell_Å": ["3.1071 0.0000 0.0000", "-1.5536 2.6908 0.0000", "0.0000 0.0000 4.9789"], "supercell_matrix": [[-4, 0, 0], [1, -2, 2], [2, 5, 0]], "nearest_image_Å": 12.4, "means_over_directions_in_r²SCAN": {"optical_permittivity": 4.24, "static_permittivity": 8.23, "mean_longitudinal_optical_phonon_meV": 113}, "masses_of_one_band_and_valley_in_HSE06": {"electron": {"density_of_states": 0.3, "harmonic_mean": 0.3}, "hole": {"density_of_states": 1.6, "harmonic_mean": 0.64}}}, "notes_on_the_results": {"notes_with_values_in_HSE06_unless_they_name_another_method": ["In the search for starts Li_Al–Ti_Al(+1) had another spin within 0.1 eV, so its spin is undecided.", "This Li_Al–Ti_Al(0) lies 0.04 eV above the lowest that was found at that charge. The level between the two charges' lowest states is at 0.61 eV from the valence band's edge.", "In HSE06 the level stops moving along the line before it reaches the conduction band. An excited state, which an extended curve may follow, or other motions could still take it there, so this doesn't show that electrons are captured slowly.", "In HSE06 the carrier moves to other atoms on the way to the conduction band, and the curves follow it. Its first orbital might still reach the band.", "In HSE06 the curves leave out one or more points at or between the minima, from where the energy or slope breaks from their trend, so barriers beyond that are less sure.", "In r²SCAN the carrier moves to other atoms on the way to the conduction band, and the curves follow it. Its first orbital might give a lower barrier."]}, "run_times": ["HSE06 relaxation and search for lower electronic states in our DFT code, 3 runs (160 atoms): 19 to 26 s each on one H100.", "HSE06 in our DFT code: both charges' relaxations, the points of both curves, and the searches for lower electronic states (160 atoms): 173 s on one H100.", "HSE06 relaxation of the perfect supercell, and band edges in the primitive cell, in our DFT code (160 atoms): 16 s on one H200.", "HSE06 electron–phonon couplings with the band edges in our DFT code (160 atoms): 100 s on one H100.", "DD-r²SCAN in our DFT code: both charges' relaxations, the points of both curves, and the searches for lower electronic states (160 atoms): 193 s on one H100.", "DD-r²SCAN relaxation of the perfect supercell, and band edges in the primitive cell, in our DFT code (160 atoms): 17 s on one H200.", "HISS in our DFT code: both charges' relaxations, the points of both curves, and the searches for lower electronic states (160 atoms): 204 s on one H100.", "HISS relaxation of the perfect supercell, and band edges in the primitive cell, in our DFT code (160 atoms): 34 s on one H200.", "r²SCAN in our DFT code: both charges' relaxations, the points of both curves, and the searches for lower electronic states (160 atoms): 546 s on 32 vCPUs (Intel Xeon 6975P-C).", "r²SCAN relaxation of the perfect supercell, and band edges in the primitive cell, in our DFT code (160 atoms): 12 s on one H200."]}